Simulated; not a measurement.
{"material": "amorphous SiO₂/largely crystalline HfO₂ with an oxide layer of 50% Dy and 50% Ge", "family": "dipole layers between amorphous silica and largely crystalline hafnia", "design": {"dopant": "Ge", "codopant": "Dy", "share": 50}, "added_cations_1e14_per_cm2": {"Dy": 3.63, "Ge": 3.63}, "method": "Learned potentials made this structure. NEP89 quenched the two films, and PET-MAD relaxed them, and then, with every mass set to 25 u, melted the middle of the stack at 5000 K, held it at 3200 K for 4.5 ps, cooled it to 1400 K in 9 ps and then to 100 K, and relaxed it. r²SCAN in our DFT code at 500 eV (PAW, Γ point, dipole correction) then relaxed it for up to 12 steps, towards 0.12 eV/Å. Atoms tagged 0 stayed where the potentials put them, and those tagged 2 moved as one body. The undoped stacks' and crystalline oxides' values were calculated beforehand in our DFT code, with the same PAW files. A threshold shift is the vacuum step of a blank, which is the same stack with a layer of HfO₂, less this stack's. The learned potential is poor for open 4f shells, so it melted Y in place of Dy, and only the DFT relaxation tells the two apart. There Dy is trivalent, with its 4f electrons held in the core, so their levels are left out of the gap.", "check_against_measurements": "This method missed its check: for six elements, differences between mean shifts were 0.32 V off, where 0.25 was allowed and predicting no change gives 0.44. That supports a large change's direction, and not its size. The other quantities are unchecked. Measured with Dy alone, in other stacks: about −0.25 V from a 1 nm cap, of which an unknown share reached the interface (Van Elshocht et al., Journal of Vacuum Science and Technology B 27, 209, 2009). No measured shift was compared for Ge.", "limits": "There is no silicon channel, gate metal or fixed charge, and the layer was put at the interface by hand. The potentials have no explicit long-range electrostatics. PET-MAD's energies favour large dipoles more than r²SCAN's do, so it probably exaggerates differences between layers. The slab's free faces can set its gap. The melt's height is fixed by an assumed volume for each oxide, which the added thickness mostly repeats.", "note": "This is one small glass. Its step scatters from glass to glass by 0.6 to 1.2 V, depending on the layer, so only the mean of many is a prediction. A state's shares are as our DFT code divides it among the atoms, and another division would give other shares.", "caution": "Some of these results are doubtful; see the notes after them.", "zero_of_the_shifts": "The blank only adds HfO₂ to HfO₂, which should shift nothing, yet its vacuum step lies 0.26 ± 0.05 V from that of the stack with no layer, for an unknown cause. So the zero of these shifts is unsure by about that much, and those from the blank were mostly more negative than the measured ones. This layer's mean shift is negative from the blank and positive from the stack with no layer, so the calculation doesn't show which way it moves a threshold.", "threshold_shift_of_all_cells_V": {"mean": -0.188, "standard_error": 0.068, "cells": 127, "mean_from_the_stack_with_no_layer": 0.074}, "r2SCAN": {"vacuum_step_hafnia_less_silica_eV": -1.224, "slab_gap_eV": 4.037, "highest_filled_state_shares": {"O": 0.94, "Si": 0.03, "Hf": 0.0, "Ge": 0.01, "Dy": 0.02}, "lowest_empty_state_shares": {"O": 0.46, "Si": 0.0, "Hf": 0.42, "Ge": 0.09, "Dy": 0.02}, "threshold_shift_V": 0.169, "largest_force_left_eV_per_angstrom": 0.468, "dopants": {"Dy": {"effective_coordination_number": 5.2, "oxygen_bond_angstrom": 2.289, "share_of_its_oxygens_on_Si": 0.3, "share_of_its_oxygens_on_Hf": 0.5}, "Ge": {"effective_coordination_number": 4.09, "oxygen_bond_angstrom": 1.784, "share_of_its_oxygens_on_Si": 0.06, "share_of_its_oxygens_on_Hf": 0.62}}, "Si_O_Si_bridges": 44, "oxygens_on_one_Si": 8, "O_O_bonds": 0}, "structure_from_the_learned_potentials": {"cell_angstrom": [10.5, 10.5, 29.0], "elements": "O Si O O O Si Si Si Si O O Si O O Si O O Si O O O Si O O O O O Si Si Si O O O O O Si O Si O Si O O O Si Si O O O Si Si O O Si O Si O O O O O O Si O O Si O O O O O O Si Hf O O Hf O Hf O Hf O O Hf O Hf O O O O O Hf Hf Hf O O Hf O O O Hf O Hf O Hf O O O O Hf Hf Hf Hf O Hf O O O Hf O O O O O Hf O Hf O O O O Hf O O O O Hf O O O O O Hf O O O O O Ge O Dy O Ge Dy O Dy Ge O Dy O O O O O Ge O O", "tags": "0001011010000111101011011110001101000101110000011001111010000110010101112222112111222211111122212211222211112211122221122121221111122111212222111111111111111111111111", "positions_angstrom": [[9.705, 2.914, 5.163], [5.353, 4.503, 6.574], [2.316, 9.972, 5.688], [6.192, 3.417, 10.362], [0.91, 6.389, 7.504], [9.273, 6.329, 11.868], [5.573, 8.873, 10.722], [0.956, 6.766, 5.904], [1.755, 7.09, 12.78], [6.154, 0.969, 7.769], [7.594, 1.298, 5.601], [10.492, 2.656, 8.313], [0.578, 3.699, 7.218], [6.846, 8.517, 9.788], [4.806, 2.663, 10.758], [1.668, 7.449, 9.781], [2.242, 10.017, 9.974], [9.18, 1.547, 5.94], [5.357, 10.382, 10.146], [6.654, 5.392, 6.194], [5.631, 2.082, 14.716], [2.614, 8.54, 10.517], [1.204, 1.643, 8.691], [0.137, 10.42, 12.76], [8.289, 6.821, 13.086], [5.115, 1.975, 12.232], [8.894, 6.962, 10.422], [7.882, 5.614, 7.2], [3.874, 9.891, 6.224], [2.011, 6.292, 8.689], [1.968, 7.218, 14.344], [6.459, 6.049, 9.989], [5.508, 2.968, 6.057], [1.102, 3.782, 11.639], [10.183, 0.298, 5.59], [0.75, 9.684, 6.153], [4.953, 0.424, 5.522], [7.586, 7.152, 9.486], [9.308, 1.839, 7.538], [2.372, 4.616, 11.13], [10.182, 0.056, 10.121], [2.648, 5.885, 12.101], [0.666, 5.363, 5.081], [6.073, 1.426, 6.204], [3.725, 6.947, 6.387], [9.153, 5.271, 6.355], [5.13, 4.514, 8.195], [2.146, 4.941, 9.542], [10.069, 3.49, 11.204], [10.303, 4.247, 5.896], [4.221, 5.457, 5.929], [9.958, 3.447, 9.593], [0.973, 0.085, 9.138], [8.119, 10.441, 11.82], [6.329, 4.594, 9.292], [3.804, 10.355, 7.788], [9.591, 2.09, 11.785], [2.442, 7.147, 5.451], [4.506, 8.368, 6.149], [0.769, 9.697, 7.786], [0.193, 8.203, 5.687], [8.734, 7.25, 14.659], [5.812, 8.704, 12.313], [7.91, 7.113, 7.85], [4.909, 0.551, 8.738], [2.288, 8.462, 12.099], [7.689, 4.542, 8.421], [4.269, 1.899, 9.444], [3.37, 6.848, 7.983], [4.174, 8.143, 10.315], [0.225, 6.807, 12.341], [9.603, 0.456, 11.601], [0.858, 6.517, 23.48], [0.85, 2.515, 21.912], [0.858, 5.04, 22.096], [4.356, 1.263, 23.493], [2.492, 8.894, 20.183], [2.425, 9.868, 17.532], [2.608, 5.367, 23.912], [0.815, 2.456, 19.713], [1.344, 0.787, 18.566], [7.311, 6.846, 15.324], [6.105, 3.926, 22.386], [6.108, 0.115, 23.919], [0.854, 1.26, 23.492], [7.854, 10.294, 22.098], [9.682, 8.953, 20.233], [2.536, 3.537, 20.229], [8.265, 3.682, 15.686], [9.661, 3.748, 20.29], [4.159, 4.581, 19.648], [6.254, 10.19, 18.539], [7.856, 6.516, 23.483], [4.353, 7.764, 21.905], [0.856, 10.295, 22.091], [9.633, 5.011, 18.656], [2.605, 2.557, 23.867], [7.851, 2.517, 21.907], [6.039, 0.957, 17.084], [9.815, 10.302, 18.541], [6.108, 7.806, 23.86], [7.855, 1.265, 23.491], [4.357, 10.291, 22.104], [2.606, 3.925, 22.391], [2.815, 6.288, 19.961], [4.939, 6.276, 18.563], [2.951, 7.627, 17.37], [3.706, 3.741, 11.226], [6.106, 9.178, 22.388], [9.605, 9.181, 22.377], [1.138, 7.183, 16.195], [10.307, 10.402, 14.656], [9.507, 1.312, 19.796], [4.357, 6.511, 23.488], [2.6, 7.809, 23.858], [9.598, 2.561, 23.869], [7.852, 7.766, 21.898], [0.989, 7.422, 19.753], [2.216, 5.407, 16.231], [9.607, 5.372, 23.91], [4.355, 5.04, 22.097], [3.874, 4.154, 17.719], [9.606, 7.812, 23.848], [4.172, 7.875, 19.684], [4.353, 2.513, 21.907], [2.605, 9.177, 22.383], [9.706, 6.401, 20.179], [0.547, 3.52, 18.065], [0.556, 6.298, 18.047], [0.698, 8.786, 18.152], [8.106, 7.686, 19.744], [9.607, 0.117, 23.908], [6.106, 5.365, 23.911], [5.289, 9.891, 14.83], [6.135, 8.554, 20.101], [7.756, 2.605, 19.836], [2.601, 0.115, 23.911], [9.138, 0.915, 17.052], [7.856, 5.044, 22.095], [0.858, 7.766, 21.894], [6.103, 2.558, 23.862], [9.604, 3.928, 22.392], [6.016, 3.898, 20.231], [8.47, 0.979, 14.498], [4.329, 9.547, 18.385], [9.927, 6.469, 15.411], [9.099, 8.818, 14.721], [4.718, 3.2, 13.644], [6.584, 1.041, 19.819], [6.623, 0.315, 13.257], [3.274, 0.98, 16.446], [3.738, 5.936, 17.031], [5.671, 6.796, 13.842], [4.989, 6.0, 15.832], [6.943, 5.113, 16.721], [8.996, 2.147, 15.743], [5.512, 4.715, 13.385], [2.062, 3.123, 16.191], [0.267, 1.954, 15.331], [1.277, 9.467, 15.835], [3.155, 3.179, 14.344], [8.023, 9.208, 18.33], [7.999, 3.748, 18.256], [4.923, 0.8, 15.764], [8.03, 6.338, 18.242], [9.166, 4.719, 11.749]]}, "structure_after_r2SCAN": {"cell_angstrom": [10.5, 10.5, 29.0], "elements": "O Si O O O Si Si Si Si O O Si O O Si O O Si O O O Si O O O O O Si Si Si O O O O O Si O Si O Si O O O Si Si O O O Si Si O O Si O Si O O O O O O Si O O Si O O O O O O Si Hf O O Hf O Hf O Hf O O Hf O Hf O O O O O Hf Hf Hf O O Hf O O O Hf O Hf O Hf O O O O Hf Hf Hf Hf O Hf O O O Hf O O O O O Hf O Hf O O O O Hf O O O O Hf O O O O O Hf O O O O O Ge O Dy O Ge Dy O Dy Ge O Dy O O O O O Ge O O", "tags": "0001011010000111101011011110001101000101110000011001111010000110010101112222112111222211111122212211222211112211122221122121221111122111212222111111111111111111111111", "positions_angstrom": [[9.705, 2.914, 5.163], [5.353, 4.503, 6.574], [2.316, 9.972, 5.688], [6.173, 3.43, 10.393], [0.91, 6.389, 7.504], [9.214, 6.284, 11.728], [5.504, 8.811, 10.68], [0.956, 6.766, 5.904], [1.655, 7.064, 12.73], [6.154, 0.969, 7.769], [7.594, 1.298, 5.601], [10.492, 2.656, 8.313], [0.578, 3.699, 7.218], [6.836, 8.485, 9.826], [4.803, 2.653, 10.781], [1.621, 7.44, 9.773], [2.171, 10.02, 10.004], [9.18, 1.547, 5.94], [5.286, 10.327, 10.134], [6.654, 5.392, 6.194], [5.136, 2.456, 15.086], [2.561, 8.535, 10.498], [1.204, 1.643, 8.691], [-0.294, 10.223, 12.662], [8.094, 6.908, 12.679], [5.051, 1.96, 12.272], [8.977, 6.86, 10.228], [7.882, 5.614, 7.2], [3.874, 9.891, 6.224], [2.011, 6.292, 8.689], [1.865, 7.118, 14.295], [6.44, 6.043, 9.974], [5.508, 2.968, 6.057], [1.058, 3.833, 11.637], [10.183, 0.298, 5.59], [0.75, 9.684, 6.153], [4.953, 0.424, 5.522], [7.579, 7.135, 9.464], [9.308, 1.839, 7.538], [2.355, 4.612, 11.131], [10.081, 0.053, 10.022], [2.699, 5.888, 12.121], [0.666, 5.363, 5.081], [6.073, 1.426, 6.204], [3.725, 6.947, 6.387], [9.153, 5.271, 6.355], [5.13, 4.514, 8.195], [2.158, 4.946, 9.548], [10.038, 3.472, 11.189], [10.303, 4.247, 5.896], [4.221, 5.457, 5.929], [9.958, 3.463, 9.577], [0.926, 0.089, 9.13], [7.826, 10.623, 11.512], [6.33, 4.584, 9.293], [3.804, 10.355, 7.788], [9.618, 2.046, 11.734], [2.442, 7.147, 5.451], [4.506, 8.368, 6.149], [0.769, 9.697, 7.786], [0.193, 8.203, 5.687], [8.006, 7.407, 14.23], [5.614, 8.604, 12.282], [7.91, 7.113, 7.85], [4.909, 0.551, 8.738], [2.276, 8.422, 12.094], [7.689, 4.542, 8.421], [4.282, 1.896, 9.459], [3.37, 6.848, 7.983], [4.103, 8.102, 10.238], [0.18, 6.715, 12.226], [9.379, 0.444, 11.45], [0.016, 5.99, 23.044], [0.008, 1.988, 21.476], [0.016, 4.513, 21.66], [3.514, 0.736, 23.056], [1.639, 8.434, 19.788], [1.757, 9.665, 17.274], [1.766, 4.839, 23.476], [-0.045, 2.04, 19.308], [0.584, 0.348, 18.355], [6.624, 6.749, 14.767], [5.264, 3.399, 21.95], [5.266, -0.413, 23.482], [0.012, 0.732, 23.056], [7.012, 9.766, 21.662], [8.902, 8.423, 19.776], [1.702, 3.076, 19.796], [8.422, 3.819, 15.74], [8.764, 3.283, 19.788], [3.34, 4.144, 19.295], [5.496, 9.773, 18.307], [7.014, 5.988, 23.046], [3.511, 7.236, 21.468], [0.014, 9.768, 21.654], [8.781, 4.499, 18.034], [1.763, 2.029, 23.43], [7.009, 1.989, 21.47], [5.551, 0.689, 16.973], [9.06, 9.824, 18.125], [5.267, 7.279, 23.424], [7.013, 0.737, 23.054], [3.515, 9.764, 21.667], [1.764, 3.397, 21.954], [1.964, 5.824, 19.558], [4.172, 5.849, 18.332], [2.307, 7.289, 17.187], [3.683, 3.727, 11.235], [5.264, 8.651, 21.952], [8.763, 8.653, 21.94], [0.538, 6.963, 15.966], [9.735, 10.254, 14.532], [8.622, 0.847, 19.282], [3.515, 5.984, 23.051], [1.758, 7.282, 23.421], [8.756, 2.033, 23.432], [7.01, 7.239, 21.461], [0.159, 6.93, 19.324], [1.57, 5.14, 15.896], [8.765, 4.844, 23.474], [3.513, 4.512, 21.661], [3.154, 3.798, 17.337], [8.764, 7.284, 23.411], [3.336, 7.465, 19.29], [3.511, 1.985, 21.471], [1.763, 8.65, 21.946], [8.85, 5.881, 19.641], [-0.224, 3.051, 17.618], [-0.249, 5.877, 17.573], [0.011, 8.367, 17.71], [7.303, 7.17, 19.249], [8.765, -0.411, 23.472], [5.264, 4.837, 23.474], [4.67, 10.187, 14.512], [5.345, 8.071, 19.692], [6.865, 2.15, 19.368], [1.76, -0.413, 23.475], [8.838, 0.551, 16.53], [7.014, 4.516, 21.659], [0.016, 7.238, 21.457], [5.261, 2.03, 23.425], [8.762, 3.401, 21.955], [5.185, 3.408, 19.829], [7.995, 1.251, 14.256], [3.572, 9.25, 18.114], [9.312, 6.907, 15.046], [8.03, 9.046, 14.289], [4.393, 3.133, 13.581], [5.722, 0.558, 19.651], [6.451, 0.082, 13.172], [2.727, 0.87, 16.347], [3.076, 5.614, 16.771], [4.723, 6.735, 13.642], [4.348, 5.876, 15.639], [6.294, 4.721, 15.987], [8.763, 2.131, 15.567], [5.264, 4.637, 13.5], [1.587, 2.908, 15.822], [-0.078, 1.744, 14.971], [0.688, 9.281, 15.545], [2.739, 2.994, 13.989], [7.26, 8.817, 17.914], [7.039, 3.274, 17.75], [4.416, 0.896, 15.683], [7.199, 5.908, 17.671], [9.091, 4.666, 11.73]]}, "notes_on_the_results": {"known_limit": "Where our DFT code holds a lanthanide's 4f shell in the core, it uses pslibrary's PAW files with an added f projector. That projector was set by agreement with VASP, so a repeat in VASP isn't wholly independent. "}, "run_times": ["melt and quench of 2 cells with the learned potential PET-MAD, 64 runs (166 atoms): 1,964 to 5,375 s each on 4 vCPUs (AMD EPYC, Intel Xeon).", "r²SCAN relaxation in our DFT code, 128 runs (166 atoms): 105 to 1,311 s each on 16 vCPUs (AMD EPYC, Intel Xeon).", "HSE06 single point in our DFT code, 4 runs (166 atoms): 472 to 553 s each on 16 vCPUs (AMD EPYC)."]}